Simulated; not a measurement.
{"material": "amorphous In₆₂Mg₁₆Zn₁₄Sn₈ oxide", "family": "amorphous oxide semiconductors", "design": {"base": "In", "second": "Mg", "second_percent": 16, "third": "Sn", "third_percent": 8, "fourth": "Zn", "fourth_percent": 14}, "nominal_atomic_percent": {"In": 25.94, "Mg": 6.69, "O": 58.16, "Sn": 3.35, "Zn": 5.86}, "method": "One cell of this glass, which learned potentials quenched from the melt and DFT then relaxed. One cell's values scatter about the glass's. Springs kept the hot anions from pairing. So fast a quench leaves more disorder than a real glass has, and the composition may really crystallise or unmix. VASP then calculated the cells in r²SCAN+rVV10 at one k-point, without spin. A cell counts as relaxed if no force is over 0.15 eV/Å. A learned potential proposes how the ions follow a strain or a field, and directions in which it slides are pinned. That can leave one cell's modulus a fifth too high. The moduli are Voigt's averages, an upper bound. Neighbours are counted within 1.32 times the cation's usual distance to its three nearest anions, and their means are over the cations. The mean bond length averages each kind of bond's median. The formation energy is from the elements' crystals and molecules, whose runs had their own cutoff and k-meshes, with no correction. The electrons' responses are plain r²SCAN's. ε∞ is from our DFT code, by perturbation theory on a 3×3×3 mesh, with the cells as VASP had relaxed them. The ions' part of κ is VASP's, with Born charges from a finite field at one k-point. The spectrum is VASP's, of independent electrons on a 3×3×3 mesh, with the empty bands raised by HSE06's shift. Tauc's line is fitted where α is 30,000 to 200,000 per cm, and no gap is given where it ends well below the cells' lowest transitions. The index is at 633 nm, from our DFT code's ε∞, with that spectrum's dispersion.", "check_against_measurements": {"summary": "Against measurements on dense films and bulk glasses of oxides and oxynitrides, this method's mean error, and its root-mean-square error in a change, were: density 1% low and 5% (45 cases); Young's modulus 18% low and 21% (29 cases); index 1% high and 3% (34 cases); dielectric constant κ 3% low and 37% (76 cases); Tauc gap 13% low and 23% (31 cases, and 1 with no value). Over amorphous materials of all sorts, they were 1% high and 2% for 50 bond lengths, and 1% high and 13% for 53 coordination numbers. No formation energy or thermal conductivity was compared. Those cases had ε∞ from VASP's finite field at one k-point, so the index and κ with our DFT code's ε∞ haven't been compared with measurements.", "properties": {"density": {"bar": "met", "least_change_taken_as_resolved": "12%"}, "Young's modulus": {"bar": "missed, with an error in a change of 21% (23% among films), against a bar of 11% and 64% for predicting no change", "least_change_taken_as_resolved": "26%"}, "refractive index": {"bar": "missed, with an error in a change of 4.1% among films, against a bar of 3.5% and 19% for predicting no change", "least_change_taken_as_resolved": "7%"}, "dielectric constant κ": {"bar": "missed, with an error in a change of 37% (45% among films), against a bar of 15% and 90% for predicting no change", "least_change_taken_as_resolved": "57%"}, "mean bond length": {"bar": "missed, with an error in a change of 2.7% among films, against a bar of 2% and 22% for predicting no change", "least_change_taken_as_resolved": "4%"}, "mean coordination number": {"bar": "missed, with an error in a change of 13% (15% among films), against a bar of 10% and 69% for predicting no change", "least_change_taken_as_resolved": "17%"}}}, "atoms_in_the_cell": {"In": 26, "Mg": 6, "O": 59, "Sn": 4, "Zn": 6}, "density_g_per_cm3": 6.139, "youngs_modulus_gpa": 90.478, "mean_coordination": 5.238, "mean_bond_length_angstrom": 2.103, "formation_energy_ev_per_atom": -1.847, "static_dielectric_constant": 14.805, "refractive_index": 2.114, "bulk_modulus_gpa": 102.965, "shear_modulus_gpa": 33.422, "electronic_dielectric_constant": 4.213, "hse06_gap_between_levels_at_gamma_ev": 2.439, "failures": [], "structure_from_the_learned_potential": {"cubic_cell_side_angstrom": 11.036, "positions_angstrom": {"In": [[6.233, 4.641, 9.506], [1.165, 0.324, 3.532], [10.484, 5.333, 5.57], [6.929, 4.794, 6.148], [1.5, 5.243, 2.676], [4.473, 2.064, 5.773], [7.36, 2.015, 8.107], [3.316, 2.898, 1.124], [9.774, 2.818, 3.634], [6.725, 7.528, 3.673], [8.578, 6.454, 8.446], [8.014, 6.628, 0.549], [9.255, 10.28, 4.759], [10.508, 1.463, 6.806], [7.466, 8.858, 6.643], [0.045, 4.751, 10.862], [1.079, 6.657, 7.992], [1.747, 10.555, 6.914], [3.214, 4.678, 8.692], [1.548, 8.142, 4.424], [4.285, 9.865, 4.975], [5.947, 8.759, 0.048], [5.132, 7.212, 7.931], [10.082, 9.721, 8.767], [0.671, 8.239, 0.428], [8.205, 3.001, 0.687]], "Mg": [[5.033, 5.349, 1.036], [0.422, 1.965, 1.126], [4.733, 10.282, 8.003], [7.673, 4.69, 3.052], [2.707, 1.368, 8.802], [3.227, 10.568, 1.457]], "O": [[2.702, 8.834, 0.625], [4.34, 4.46, 10.459], [8.227, 6.621, 2.596], [5.228, 10.612, 0.956], [7.818, 4.284, 8.055], [8.672, 4.509, 4.856], [5.343, 2.164, 1.441], [3.663, 4.639, 2.21], [6.075, 5.513, 4.246], [9.46, 5.947, 10.291], [10.306, 8.884, 1.783], [7.649, 0.89, 0.742], [7.934, 10.475, 2.955], [1.347, 3.667, 1.122], [0.849, 1.15, 8.403], [5.075, 5.087, 7.704], [7.938, 8.836, 0.47], [1.222, 4.916, 9.183], [9.087, 1.024, 8.314], [6.751, 6.639, 9.789], [3.102, 6.948, 8.603], [10.376, 0.958, 2.38], [10.148, 2.781, 10.84], [9.373, 4.042, 2.049], [9.433, 1.379, 5.04], [5.884, 0.603, 8.811], [6.848, 2.716, 10.062], [5.18, 8.758, 3.525], [2.874, 6.748, 3.508], [0.663, 6.32, 1.107], [10.21, 6.643, 7.165], [7.621, 10.814, 6.022], [7.056, 6.771, 6.906], [2.864, 10.407, 8.702], [1.676, 5.491, 6.255], [6.408, 2.655, 6.31], [10.299, 10.694, 10.665], [6.938, 4.75, 0.976], [10.917, 3.484, 6.669], [3.033, 2.882, 7.479], [2.545, 8.856, 6.036], [10.677, 10.254, 6.84], [3.857, 0.274, 6.483], [2.741, 9.858, 3.332], [0.627, 8.346, 9.362], [4.959, 8.821, 9.349], [3.466, 3.553, 4.819], [0.12, 6.652, 4.015], [3.607, 1.652, 10.464], [2.132, 1.123, 1.803], [5.314, 0.698, 4.197], [5.386, 7.23, 1.344], [8.411, 8.287, 4.764], [5.358, 8.925, 6.657], [1.386, 1.291, 5.443], [7.477, 2.414, 3.302], [0.632, 3.859, 4.082], [8.408, 8.626, 8.469], [0.102, 9.696, 4.204]], "Sn": [[6.431, 0.807, 2.53], [1.738, 3.464, 5.89], [9.084, 10.414, 1.249], [5.558, 1.203, 10.676]], "Zn": [[9.753, 7.656, 3.214], [2.923, 8.707, 9.631], [10.452, 1.397, 9.642], [7.394, 1.472, 5.088], [3.804, 7.955, 2.278], [4.163, 5.205, 4.025]]}}, "structure_relaxed_by_dft": {"cubic_cell_side_angstrom": 11.016, "positions_angstrom": {"In": [[6.24, 4.622, 9.515], [1.166, 0.321, 3.53], [10.457, 5.325, 5.559], [6.908, 4.785, 6.151], [1.502, 5.23, 2.67], [4.459, 2.05, 5.765], [7.342, 2.0, 8.08], [3.317, 2.897, 1.108], [9.767, 2.823, 3.615], [6.707, 7.533, 3.664], [8.572, 6.455, 8.431], [8.009, 6.625, 0.555], [9.25, 10.265, 4.782], [10.482, 1.468, 6.785], [7.438, 8.85, 6.633], [0.031, 4.743, 10.854], [1.083, 6.667, 7.972], [1.731, 10.516, 6.907], [3.206, 4.67, 8.698], [1.535, 8.107, 4.421], [4.262, 9.83, 4.963], [5.941, 8.746, 0.043], [5.138, 7.189, 7.943], [10.045, 9.736, 8.754], [0.663, 8.223, 0.407], [8.17, 2.975, 0.731]], "Mg": [[5.026, 5.341, 1.048], [0.431, 1.941, 1.109], [4.719, 10.259, 7.977], [7.668, 4.698, 3.056], [2.688, 1.364, 8.786], [3.222, 10.54, 1.462]], "O": [[2.699, 8.813, 0.63], [4.335, 4.44, 10.459], [8.206, 6.62, 2.599], [5.21, 10.587, 0.953], [7.823, 4.272, 8.053], [8.648, 4.49, 4.855], [5.332, 2.152, 1.436], [3.651, 4.629, 2.21], [6.068, 5.514, 4.245], [9.476, 5.996, 10.276], [10.297, 8.861, 1.777], [7.633, 0.861, 0.732], [7.927, 10.453, 2.965], [1.343, 3.648, 1.112], [0.829, 1.141, 8.388], [5.076, 5.058, 7.705], [7.93, 8.828, 0.473], [1.209, 4.922, 9.17], [9.068, 1.005, 8.305], [6.738, 6.634, 9.77], [3.105, 6.928, 8.601], [10.354, 0.949, 2.364], [10.103, 2.784, 10.84], [9.373, 4.074, 2.04], [9.408, 1.387, 5.02], [5.866, 0.6, 8.777], [6.843, 2.692, 10.046], [5.172, 8.77, 3.488], [2.876, 6.739, 3.511], [0.72, 6.31, 1.082], [10.195, 6.651, 7.141], [7.606, 10.816, 6.041], [7.051, 6.76, 6.895], [2.853, 10.391, 8.687], [1.671, 5.494, 6.237], [6.393, 2.654, 6.288], [10.291, 10.691, 10.653], [6.929, 4.743, 0.96], [10.894, 3.484, 6.66], [3.02, 2.877, 7.472], [2.525, 8.81, 6.042], [10.636, 10.234, 6.81], [3.838, 0.258, 6.461], [2.732, 9.834, 3.335], [0.623, 8.351, 9.324], [4.959, 8.814, 9.326], [3.466, 3.548, 4.815], [0.116, 6.62, 3.995], [3.604, 1.659, 10.428], [2.136, 1.116, 1.798], [5.321, 0.7, 4.197], [5.398, 7.213, 1.345], [8.393, 8.281, 4.764], [5.332, 8.89, 6.631], [1.381, 1.288, 5.438], [7.479, 2.416, 3.235], [0.642, 3.838, 4.068], [8.385, 8.623, 8.458], [0.104, 9.667, 4.191]], "Sn": [[6.414, 0.784, 2.515], [1.738, 3.466, 5.88], [9.079, 10.395, 1.257], [5.548, 1.194, 10.648]], "Zn": [[9.732, 7.657, 3.224], [2.923, 8.69, 9.618], [10.419, 1.429, 9.626], [7.37, 1.472, 5.048], [3.789, 7.934, 2.255], [4.16, 5.2, 4.021]]}}, "run_times": ["r²SCAN response to a field in our DFT code, 4 runs (100 to 101 atoms): 26 to 30 s each on one H100."]}